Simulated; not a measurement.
{"material": "amorphous Ca₀.₇Ti₀.₃O₀.₇₉N₀.₃₄ on GaN", "family": "amorphous insulators on GaN and silicon carbide", "design": {"channel": "GaN", "host": "Ca", "guest": "Ti", "share": 0.3, "nitrogen": 0.3}, "what": "one periodic stack of amorphous Ca₀.₇Ti₀.₃O₀.₇₉N₀.₃₄ and GaN(0001), with two interfaces", "formula": "Ca40Ga120Ti17H18N142O50", "method": "Quenched from the melt with the learned potential PET-MAD, and partly relaxed in r²SCAN with the channel's inner planes held. The barriers use this stack's line-up, HSE06 edges for the channel, and dielectric-dependent PBE0 edges for the vibrating glass. The channel is two mirrored halves, whose backs are capped with hydrogen and face each other across a gap.", "check_against_measurements": {"summary": "Barriers for holes were compared with 18 photoemission values from three groups, mostly of simple oxides on GaN. A change of insulator within one group's values was 0.63 eV off, against 1.03 eV for predicting no change, but among the metal oxides alone it was hardly better than predicting no change. Barriers for electrons failed the same check (1.6 eV off, no better than no change), and oxynitrides, the interface's own dipole and the other properties are unchecked.", "properties": {"barrier for holes": {"bar": "missed, with an error in a change of 0.63 eV, where 0.5 was allowed and predicting no change gives 1.03", "least_change_taken_as_resolved": "0.65 eV"}}, "failed": {"barrier for electrons": "an error in a change of 1.63 eV, against a bar of 0.50 and 1.60 for predicting no change"}}, "known_limit": "Against 12 measured cases on GaN and SiC, ten of this method's conduction edges were within about 0.8 eV, as often high as low. MgO's was about 3 eV too low, and that of an oxide of Al and Ti 1.5 eV too high. So a change in the barrier for electrons between insulators was no better than predicting none.", "caveats": ["By our own rule, a cell is partly crystallised if its cations' strongest Bragg peak is over half a perfect crystal's. Glassy ones have 0.15 to 0.4 of it, and some lie between.", "The hybrid's gaps of these glasses can miss those of real films by about 2 eV either way. Silica's is 9.9 eV against a measured 8.9 (Afanas'ev and Stesmans, 2000), and MgO's barriers on GaN are 2.3 eV for holes and 0.1 for electrons, against a measured 1.2 and 2.8 (Supardan and colleagues, 2019)."], "quench_ps": 13.8, "partly_crystallised": false, "strongest_bragg_peak_of_the_cations": 0.207, "barriers_ev": {"electrons": 0.821, "holes": 0.19}, "r2scan_gap_at_one_k_point_ev": 1.646, "largest_force_left_ev_angstrom": 0.08, "structure_from_learned_potential": {"lattice_angstrom": [[9.567, 5.524, 0.0], [-9.567, 5.524, 0.0], [0.0, 0.0, 49.971]], "sites_fractional": [["Ga", 0.9929, 0.4912, 0.5614], ["Ga", 0.1655, 0.8346, 0.5601], ["Ga", 0.0014, 0.0025, 0.5621], ["Ga", 0.1641, 0.3324, 0.5611], ["Ga", 0.3191, 0.6608, 0.5634], ["Ga", 0.3332, 0.1679, 0.563], ["Ga", 0.496, 0.5019, 0.5637], ["Ga", 0.6663, 0.8376, 0.5631], ["Ga", 0.4993, 0.9977, 0.5546], ["Ga", 0.6616, 0.3313, 0.5634], ["Ga", 0.8277, 0.6638, 0.5612], ["Ga", 0.8329, 0.1658, 0.5632], ["N", 0.1574, 0.6638, 0.5487], ["N", 0.3335, 0.0017, 0.5482], ["N", 0.1683, 0.1665, 0.5486], ["N", 0.33, 0.5009, 0.5491], ["N", 0.4919, 0.8265, 0.5489], ["N", 0.4974, 0.3346, 0.5497], ["N", 0.6621, 0.6683, 0.5492], ["N", 0.8343, 0.0013, 0.5488], ["N", 0.6662, 0.1658, 0.5487], ["N", 0.828, 0.4959, 0.5487], ["N", 0.9973, 0.8336, 0.5487], ["N", 0.9965, 0.3295, 0.5479], ["Ga", 0.1655, 0.6657, 0.5097], ["Ga", 0.332, 0.0008, 0.5087], ["Ga", 0.1668, 0.1666, 0.5098], ["Ga", 0.3333, 0.5, 0.5102], ["Ga", 0.4991, 0.8301, 0.5093], ["Ga", 0.4999, 0.334, 0.5105], ["Ga", 0.6656, 0.6666, 0.5102], ["Ga", 0.8337, 0.0004, 0.51], ["Ga", 0.6692, 0.1689, 0.5092], ["Ga", 0.8329, 0.4995, 0.5099], ["Ga", 0.9989, 0.8334, 0.5096], ["Ga", 0.9997, 0.3327, 0.5095], ["N", 0.0, 0.5, 0.4967], ["N", 0.1667, 0.8333, 0.4967], ["N", 0.0, 0.0, 0.4967], ["N", 0.1667, 0.3333, 0.4967], ["N", 0.3333, 0.6667, 0.4967], ["N", 0.3333, 0.1667, 0.4967], ["N", 0.5, 0.5, 0.4967], ["N", 0.6667, 0.8333, 0.4967], ["N", 0.5, 0.0, 0.4967], ["N", 0.6667, 0.3333, 0.4967], ["N", 0.8333, 0.6667, 0.4967], ["N", 0.8333, 0.1667, 0.4967], ["Ga", 0.0, 0.5, 0.4575], ["Ga", 0.1667, 0.8333, 0.4575], ["Ga", 0.0, 0.0, 0.4575], ["Ga", 0.1667, 0.3333, 0.4575], ["Ga", 0.3333, 0.6667, 0.4575], ["Ga", 0.3333, 0.1667, 0.4575], ["Ga", 0.5, 0.5, 0.4575], ["Ga", 0.6667, 0.8333, 0.4575], ["Ga", 0.5, 0.0, 0.4575], ["Ga", 0.6667, 0.3333, 0.4575], ["Ga", 0.8333, 0.6667, 0.4575], ["Ga", 0.8333, 0.1667, 0.4575], ["N", 0.1667, 0.6667, 0.4447], ["N", 0.3333, 1.0, 0.4447], ["N", 0.1667, 0.1667, 0.4447], ["N", 0.3333, 0.5, 0.4447], ["N", 0.5, 0.8333, 0.4447], ["N", 0.5, 0.3333, 0.4447], ["N", 0.6667, 0.6667, 0.4447], ["N", 0.8333, 1.0, 0.4447], ["N", 0.6667, 0.1667, 0.4447], ["N", 0.8333, 0.5, 0.4447], ["N", 0.0, 0.8333, 0.4447], ["N", 1.0, 0.3333, 0.4447], ["Ga", 0.1667, 0.6667, 0.4056], ["Ga", 0.3333, 1.0, 0.4056], ["Ga", 0.1667, 0.1667, 0.4056], ["Ga", 0.3333, 0.5, 0.4056], ["Ga", 0.5, 0.8333, 0.4056], ["Ga", 0.5, 0.3333, 0.4056], ["Ga", 0.6667, 0.6667, 0.4056], ["Ga", 0.8333, 1.0, 0.4056], ["Ga", 0.6667, 0.1667, 0.4056], ["Ga", 0.8333, 0.5, 0.4056], ["Ga", 0.0, 0.8333, 0.4056], ["Ga", 1.0, 0.3333, 0.4056], ["N", 0.0, 0.5, 0.3928], ["N", 0.1667, 0.8333, 0.3928], ["N", 0.0, 0.0, 0.3928], ["N", 0.1667, 0.3333, 0.3928], ["N", 0.3333, 0.6667, 0.3928], ["N", 0.3333, 0.1667, 0.3928], ["N", 0.5, 0.5, 0.3928], ["N", 0.6667, 0.8333, 0.3928], ["N", 0.5, 0.0, 0.3928], ["N", 0.6667, 0.3333, 0.3928], ["N", 0.8333, 0.6667, 0.3928], ["N", 0.8333, 0.1667, 0.3928], ["Ga", 0.0, 0.5, 0.3536], ["Ga", 0.1667, 0.8333, 0.3536], ["Ga", 0.0, 0.0, 0.3536], ["Ga", 0.1667, 0.3333, 0.3536], ["Ga", 0.3333, 0.6667, 0.3536], ["Ga", 0.3333, 0.1667, 0.3536], ["Ga", 0.5, 0.5, 0.3536], ["Ga", 0.6667, 0.8333, 0.3536], ["Ga", 0.5, 0.0, 0.3536], ["Ga", 0.6667, 0.3333, 0.3536], ["Ga", 0.8333, 0.6667, 0.3536], ["Ga", 0.8333, 0.1667, 0.3536], ["N", 0.1667, 0.6667, 0.3408], ["N", 0.3333, 1.0, 0.3408], ["N", 0.1667, 0.1667, 0.3408], ["N", 0.3333, 0.5, 0.3408], ["N", 0.5, 0.8333, 0.3408], ["N", 0.5, 0.3333, 0.3408], ["N", 0.6667, 0.6667, 0.3408], ["N", 0.8333, 1.0, 0.3408], ["N", 0.6667, 0.1667, 0.3408], ["N", 0.8333, 0.5, 0.3408], ["N", 0.0, 0.8333, 0.3408], ["N", 1.0, 0.3333, 0.3408], ["H", 0.3333, 1.0, 0.3204], ["H", 0.1667, 0.1667, 0.3204], ["H", 0.3333, 0.5, 0.3204], ["H", 0.5, 0.8333, 0.3204], ["H", 0.6667, 0.6667, 0.3204], ["H", 0.6667, 0.1667, 0.3204], ["H", 0.8333, 0.5, 0.3204], ["H", 0.0, 0.8333, 0.3204], ["H", 1.0, 0.3333, 0.3204], ["Ga", 0.9925, 0.4873, 0.998], ["Ga", 0.1684, 0.8319, 0.0071], ["Ga", 0.9887, 0.9971, 0.9996], ["Ga", 0.1614, 0.3247, 0.9985], ["Ga", 0.3273, 0.6647, 0.9986], ["Ga", 0.3333, 0.1587, 0.999], ["Ga", 0.4966, 0.4956, 0.9976], ["Ga", 0.6615, 0.8264, 0.999], ["Ga", 0.5268, 0.0088, 0.9994], ["Ga", 0.6658, 0.336, 0.0084], ["Ga", 0.8374, 0.6662, 0.9972], ["Ga", 0.8157, 0.1532, 0.9993], ["N", 0.1581, 0.6581, 0.0126], ["N", 0.3435, 0.9956, 0.012], ["N", 0.1657, 0.16, 0.0122], ["N", 0.3299, 0.4972, 0.0113], ["N", 0.496, 0.8286, 0.0123], ["N", 0.4951, 0.3308, 0.0128], ["N", 0.6669, 0.6609, 0.0111], ["N", 0.8226, 0.9927, 0.0144], ["N", 0.6676, 0.1738, 0.0167], ["N", 0.8351, 0.5018, 0.0129], ["N", 0.0003, 0.8332, 0.0125], ["N", 0.9917, 0.3211, 0.0116], ["Ga", 0.166, 0.6635, 0.0524], ["Ga", 0.337, 0.0017, 0.0522], ["Ga", 0.166, 0.1659, 0.0513], ["Ga", 0.3329, 0.4994, 0.0509], ["Ga", 0.4999, 0.8326, 0.0515], ["Ga", 0.4974, 0.3336, 0.0526], ["Ga", 0.6667, 0.6662, 0.0508], ["Ga", 0.8316, 0.999, 0.0523], ["Ga", 0.6673, 0.1659, 0.0544], ["Ga", 0.8362, 0.5028, 0.0525], ["Ga", 0.9979, 0.8338, 0.0523], ["Ga", 0.9986, 0.3307, 0.051], ["N", 0.0, 0.5, 0.0648], ["N", 0.1667, 0.8333, 0.0648], ["N", 0.0, 0.0, 0.0648], ["N", 0.1667, 0.3333, 0.0648], ["N", 0.3333, 0.6667, 0.0648], ["N", 0.3333, 0.1667, 0.0648], ["N", 0.5, 0.5, 0.0648], ["N", 0.6667, 0.8333, 0.0648], ["N", 0.5, 0.0, 0.0648], ["N", 0.6667, 0.3333, 0.0648], ["N", 0.8333, 0.6667, 0.0648], ["N", 0.8333, 0.1667, 0.0648], ["Ga", 0.0, 0.5, 0.1039], ["Ga", 0.1667, 0.8333, 0.1039], ["Ga", 0.0, 0.0, 0.1039], ["Ga", 0.1667, 0.3333, 0.1039], ["Ga", 0.3333, 0.6667, 0.1039], ["Ga", 0.3333, 0.1667, 0.1039], ["Ga", 0.5, 0.5, 0.1039], ["Ga", 0.6667, 0.8333, 0.1039], ["Ga", 0.5, 0.0, 0.1039], ["Ga", 0.6667, 0.3333, 0.1039], ["Ga", 0.8333, 0.6667, 0.1039], ["Ga", 0.8333, 0.1667, 0.1039], ["N", 0.1667, 0.6667, 0.1168], ["N", 0.3333, 1.0, 0.1168], ["N", 0.1667, 0.1667, 0.1168], ["N", 0.3333, 0.5, 0.1168], ["N", 0.5, 0.8333, 0.1168], ["N", 0.5, 0.3333, 0.1168], ["N", 0.6667, 0.6667, 0.1168], ["N", 0.8333, 1.0, 0.1168], ["N", 0.6667, 0.1667, 0.1168], ["N", 0.8333, 0.5, 0.1168], ["N", 0.0, 0.8333, 0.1168], ["N", 1.0, 0.3333, 0.1168], ["Ga", 0.1667, 0.6667, 0.1559], ["Ga", 0.3333, 1.0, 0.1559], ["Ga", 0.1667, 0.1667, 0.1559], ["Ga", 0.3333, 0.5, 0.1559], ["Ga", 0.5, 0.8333, 0.1559], ["Ga", 0.5, 0.3333, 0.1559], ["Ga", 0.6667, 0.6667, 0.1559], ["Ga", 0.8333, 1.0, 0.1559], ["Ga", 0.6667, 0.1667, 0.1559], ["Ga", 0.8333, 0.5, 0.1559], ["Ga", 0.0, 0.8333, 0.1559], ["Ga", 1.0, 0.3333, 0.1559], ["N", 0.0, 0.5, 0.1687], ["N", 0.1667, 0.8333, 0.1687], ["N", 0.0, 0.0, 0.1687], ["N", 0.1667, 0.3333, 0.1687], ["N", 0.3333, 0.6667, 0.1687], ["N", 0.3333, 0.1667, 0.1687], ["N", 0.5, 0.5, 0.1687], ["N", 0.6667, 0.8333, 0.1687], ["N", 0.5, 0.0, 0.1687], ["N", 0.6667, 0.3333, 0.1687], ["N", 0.8333, 0.6667, 0.1687], ["N", 0.8333, 0.1667, 0.1687], ["Ga", 0.0, 0.5, 0.2079], ["Ga", 0.1667, 0.8333, 0.2079], ["Ga", 0.0, 0.0, 0.2079], ["Ga", 0.1667, 0.3333, 0.2079], ["Ga", 0.3333, 0.6667, 0.2079], ["Ga", 0.3333, 0.1667, 0.2079], ["Ga", 0.5, 0.5, 0.2079], ["Ga", 0.6667, 0.8333, 0.2079], ["Ga", 0.5, 0.0, 0.2079], ["Ga", 0.6667, 0.3333, 0.2079], ["Ga", 0.8333, 0.6667, 0.2079], ["Ga", 0.8333, 0.1667, 0.2079], ["N", 0.1667, 0.6667, 0.2207], ["N", 0.3333, 1.0, 0.2207], ["N", 0.1667, 0.1667, 0.2207], ["N", 0.3333, 0.5, 0.2207], ["N", 0.5, 0.8333, 0.2207], ["N", 0.5, 0.3333, 0.2207], ["N", 0.6667, 0.6667, 0.2207], ["N", 0.8333, 1.0, 0.2207], ["N", 0.6667, 0.1667, 0.2207], ["N", 0.8333, 0.5, 0.2207], ["N", 0.0, 0.8333, 0.2207], ["N", 1.0, 0.3333, 0.2207], ["H", 0.3333, 1.0, 0.2411], ["H", 0.1667, 0.1667, 0.2411], ["H", 0.3333, 0.5, 0.2411], ["H", 0.5, 0.8333, 0.2411], ["H", 0.6667, 0.6667, 0.2411], ["H", 0.6667, 0.1667, 0.2411], ["H", 0.8333, 0.5, 0.2411], ["H", 0.0, 0.8333, 0.2411], ["H", 1.0, 0.3333, 0.2411], ["N", 0.1543, 0.6505, 0.8473], ["O", 0.3896, 0.5796, 0.6576], ["Ca", 0.3547, 0.2763, 0.7549], ["O", 0.3577, 0.8983, 0.7038], ["Ca", 0.682, 0.6587, 0.9395], ["Ca", 0.0422, 0.4473, 0.8721], ["N", 0.6748, 0.0673, 0.9692], ["O", 0.5867, 0.4937, 0.9032], ["N", 0.7743, 0.3167, 0.8361], ["O", 0.3761, 0.0752, 0.7426], ["Ca", 0.1411, 0.7988, 0.7317], ["Ca", 0.9874, 0.3089, 0.9357], ["N", 0.8362, 0.0177, 0.6458], ["Ca", 0.3312, 0.4732, 0.8224], ["Ca", 0.0367, 0.0487, 0.6683], ["O", 0.4068, 0.8965, 0.9029], ["Ca", 0.8749, 0.9396, 0.8862], ["Ti", 0.7384, 0.3343, 0.8001], ["O", 0.1017, 0.256, 0.6463], ["Ca", 0.001, 0.7218, 0.861], ["Ti", 0.1973, 0.6571, 0.8119], ["Ti", 0.1604, 0.9846, 0.6175], ["Ca", 0.4697, 0.4781, 0.6858], ["N", 0.444, 0.3841, 0.7994], ["N", 0.9612, 0.8181, 0.814], ["Ca", 0.6402, 0.9334, 0.8107], ["O", 0.1225, 0.5965, 0.6674], ["N", 0.6683, 0.8739, 0.5996], ["O", 0.7707, 0.6615, 0.7007], ["Ca", 0.4697, 0.8641, 0.9432], ["Ca", 0.6545, 0.4876, 0.6239], ["Ti", 0.148, 0.3085, 0.7208], ["O", 0.5686, 0.9935, 0.8495], ["Ca", 0.4927, 0.3031, 0.9346], ["N", 0.9879, 0.2822, 0.7041], ["Ti", 0.9493, 0.7007, 0.7861], ["Ti", 0.0674, 0.4868, 0.6985], ["Ca", 0.3864, 0.7675, 0.8641], ["Ti", 0.7796, 0.7675, 0.8262], ["Ti", 0.8073, 0.3319, 0.6186], ["O", 0.9803, 0.4657, 0.5985], ["Ca", 0.6402, 0.0296, 0.8931], ["N", 0.1258, 0.7147, 0.7808], ["Ca", 0.0127, 0.6616, 0.6156], ["O", 0.9739, 0.4626, 0.9621], ["O", 0.509, 0.9221, 0.6408], ["O", 0.5123, 0.9145, 0.7571], ["O", 0.3443, 0.1413, 0.9634], ["O", 0.8607, 0.3133, 0.778], ["O", 0.7987, 0.921, 0.8425], ["O", 0.7504, 0.6518, 0.8575], ["O", 0.9329, 0.546, 0.8945], ["O", 0.4871, 0.5047, 0.6006], ["O", 0.1502, 0.3187, 0.5977], ["Ca", 0.3206, 0.0411, 0.8881], ["Ca", 0.7597, 0.508, 0.7335], ["Ca", 0.9484, 0.6662, 0.6745], ["O", 0.826, 0.6587, 0.5977], ["Ti", 0.5938, 0.6297, 0.8801], ["O", 0.6353, 0.806, 0.9613], ["Ca", 0.5918, 0.7562, 0.7527], ["O", 0.3853, 0.7804, 0.8124], ["Ca", 0.066, 0.4868, 0.7602], ["O", 0.9329, 0.7789, 0.7531], ["O", 0.7075, 0.194, 0.6449], ["O", 0.1618, 0.3188, 0.9619], ["N", 0.0524, 0.9172, 0.7047], ["O", 0.0794, 0.9369, 0.8764], ["Ca", 0.4774, 0.6926, 0.6183], ["O", 0.3261, 0.1463, 0.6001], ["N", 0.5615, 0.5198, 0.7487], ["Ca", 0.3189, 0.5056, 0.9405], ["N", 0.3903, 0.1579, 0.846], ["N", 0.8397, 0.1771, 0.6015], ["O", 0.306, 0.2092, 0.9101], ["N", 0.6414, 0.7122, 0.7987], ["Ca", 0.4882, 0.1468, 0.633], ["Ti", 0.4046, 0.208, 0.8106], ["Ca", 0.0048, 0.6287, 0.9362], ["O", 0.2518, 0.0764, 0.6498], ["Ca", 0.3232, 0.3183, 0.627], ["O", 0.4967, 0.4793, 0.9607], ["N", 0.7802, 0.5209, 0.7871], ["O", 0.5958, 0.2047, 0.8834], ["Ca", 0.8215, 0.135, 0.7486], ["N", 0.0262, 0.0211, 0.601], ["Ti", 0.6934, 0.0128, 0.6246], ["Ca", 0.7232, 0.435, 0.8759], ["O", 0.4976, 0.3485, 0.6564], ["N", 0.5529, 0.1704, 0.8027], ["Ti", 0.4863, 0.0083, 0.7295], ["Ti", 0.5768, 0.1607, 0.8459], ["Ti", 0.9934, 0.1636, 0.6165], ["N", 0.6401, 0.7772, 0.9008], ["Ca", 0.1556, 0.1266, 0.9437], ["N", 0.9411, 0.9977, 0.9639], ["Ca", 0.9691, 0.2562, 0.813], ["Ca", 0.8324, 0.8337, 0.6201], ["Ti", 0.786, 0.9934, 0.9495], ["O", 0.2859, 0.6487, 0.5994], ["O", 0.8598, 0.6633, 0.9611], ["O", 0.2367, 0.0835, 0.7933], ["Ti", 0.6057, 0.5328, 0.7843], ["O", 0.0173, 0.8389, 0.6419], ["O", 0.1815, 0.8587, 0.5972], ["O", 0.853, 0.057, 0.7893], ["O", 0.1622, 0.4229, 0.9057], ["Ca", 0.7805, 0.1387, 0.6804], ["N", 0.6554, 0.3095, 0.6007], ["O", 0.3089, 0.6774, 0.9623], ["Ti", 0.8793, 0.8256, 0.7194], ["O", 0.2133, 0.5019, 0.7219], ["N", 0.8455, 0.0859, 0.9166], ["O", 0.2876, 0.2753, 0.7083], ["Ca", 0.3042, 0.0875, 0.6937], ["O", 0.8479, 0.4908, 0.6424], ["O", 0.6554, 0.1359, 0.7179], ["N", 0.9873, 0.562, 0.7189], ["O", 0.1577, 0.4808, 0.8005], ["O", 0.136, 0.2698, 0.843], ["O", 0.1096, 0.2365, 0.7543], ["Ca", 0.3586, 0.7626, 0.669], ["Ca", 0.1175, 0.049, 0.8369], ["Ca", 0.0078, 0.0086, 0.7733], ["O", 0.7957, 0.9245, 0.7314], ["Ca", 0.1584, 0.4807, 0.6286], ["O", 0.422, 0.5688, 0.8632], ["Ca", 0.3566, 0.9444, 0.7855], ["Ca", 0.2746, 0.3371, 0.8806]]}, "structure_after_r2scan": {"lattice_angstrom": [[9.567, 5.524, 0.0], [-9.567, 5.524, 0.0], [0.0, 0.0, 49.971]], "sites_fractional": [["Ga", 0.9976, 0.4946, 0.5619], ["Ga", 0.1693, 0.8371, 0.56], ["Ga", 0.0071, 0.0064, 0.562], ["Ga", 0.1691, 0.3359, 0.5613], ["Ga", 0.3233, 0.6629, 0.5633], ["Ga", 0.3377, 0.1709, 0.5621], ["Ga", 0.5009, 0.5048, 0.5639], ["Ga", 0.6725, 0.8412, 0.5632], ["Ga", 0.5026, 0.9993, 0.5545], ["Ga", 0.6666, 0.3344, 0.5634], ["Ga", 0.8328, 0.6662, 0.5619], ["Ga", 0.8387, 0.1691, 0.5633], ["N", 0.1616, 0.6664, 0.5488], ["N", 0.3368, 0.0037, 0.548], ["N", 0.1727, 0.1704, 0.5484], ["N", 0.335, 0.5034, 0.5492], ["N", 0.4967, 0.8288, 0.5491], ["N", 0.5024, 0.3379, 0.5496], ["N", 0.6674, 0.6707, 0.5496], ["N", 0.8396, 0.005, 0.5488], ["N", 0.6705, 0.168, 0.549], ["N", 0.8329, 0.4988, 0.5489], ["N", 0.0013, 0.8364, 0.5489], ["N", 0.0016, 0.3334, 0.5482], ["Ga", 0.1658, 0.6658, 0.5098], ["Ga", 0.3324, 0.001, 0.5086], ["Ga", 0.1672, 0.1673, 0.5097], ["Ga", 0.334, 0.5002, 0.5102], ["Ga", 0.4995, 0.8301, 0.5094], ["Ga", 0.5006, 0.3348, 0.5104], ["Ga", 0.6664, 0.6668, 0.5105], ["Ga", 0.8344, 0.0009, 0.5101], ["Ga", 0.6698, 0.1694, 0.5093], ["Ga", 0.8335, 0.5001, 0.5101], ["Ga", 0.9991, 0.8337, 0.5098], ["Ga", 0.0003, 0.3333, 0.5097], ["N", 0.0, 0.5, 0.4967], ["N", 0.1667, 0.8333, 0.4967], ["N", 0.0, 0.0, 0.4967], ["N", 0.1667, 0.3333, 0.4967], ["N", 0.3333, 0.6667, 0.4967], ["N", 0.3333, 0.1667, 0.4967], ["N", 0.5, 0.5, 0.4967], ["N", 0.6667, 0.8333, 0.4967], ["N", 0.5, 0.0, 0.4967], ["N", 0.6667, 0.3333, 0.4967], ["N", 0.8333, 0.6667, 0.4967], ["N", 0.8333, 0.1667, 0.4967], ["Ga", 0.0, 0.5, 0.4575], ["Ga", 0.1667, 0.8333, 0.4575], ["Ga", 0.0, 0.0, 0.4575], ["Ga", 0.1667, 0.3333, 0.4575], ["Ga", 0.3333, 0.6667, 0.4575], ["Ga", 0.3333, 0.1667, 0.4575], ["Ga", 0.5, 0.5, 0.4575], ["Ga", 0.6667, 0.8333, 0.4575], ["Ga", 0.5, 0.0, 0.4575], ["Ga", 0.6667, 0.3333, 0.4575], ["Ga", 0.8333, 0.6667, 0.4575], ["Ga", 0.8333, 0.1667, 0.4575], ["N", 0.1667, 0.6667, 0.4447], ["N", 0.3333, 1.0, 0.4447], ["N", 0.1667, 0.1667, 0.4447], ["N", 0.3333, 0.5, 0.4447], ["N", 0.5, 0.8333, 0.4447], ["N", 0.5, 0.3333, 0.4447], ["N", 0.6667, 0.6667, 0.4447], ["N", 0.8333, 1.0, 0.4447], ["N", 0.6667, 0.1667, 0.4447], ["N", 0.8333, 0.5, 0.4447], ["N", 0.0, 0.8333, 0.4447], ["N", 1.0, 0.3333, 0.4447], ["Ga", 0.1667, 0.6667, 0.4056], ["Ga", 0.3333, 1.0, 0.4056], ["Ga", 0.1667, 0.1667, 0.4056], ["Ga", 0.3333, 0.5, 0.4056], ["Ga", 0.5, 0.8333, 0.4056], ["Ga", 0.5, 0.3333, 0.4056], ["Ga", 0.6667, 0.6667, 0.4056], ["Ga", 0.8333, 1.0, 0.4056], ["Ga", 0.6667, 0.1667, 0.4056], ["Ga", 0.8333, 0.5, 0.4056], ["Ga", 0.0, 0.8333, 0.4056], ["Ga", 1.0, 0.3333, 0.4056], ["N", 0.0, 0.5, 0.3928], ["N", 0.1667, 0.8333, 0.3928], ["N", 0.0, 0.0, 0.3928], ["N", 0.1667, 0.3333, 0.3928], ["N", 0.3333, 0.6667, 0.3928], ["N", 0.3333, 0.1667, 0.3928], ["N", 0.5, 0.5, 0.3928], ["N", 0.6667, 0.8333, 0.3928], ["N", 0.5, 0.0, 0.3928], ["N", 0.6667, 0.3333, 0.3928], ["N", 0.8333, 0.6667, 0.3928], ["N", 0.8333, 0.1667, 0.3928], ["Ga", 0.0, 0.5, 0.3536], ["Ga", 0.1667, 0.8333, 0.3536], ["Ga", 0.0, 0.0, 0.3536], ["Ga", 0.1667, 0.3333, 0.3536], ["Ga", 0.3333, 0.6667, 0.3536], ["Ga", 0.3333, 0.1667, 0.3536], ["Ga", 0.5, 0.5, 0.3536], ["Ga", 0.6667, 0.8333, 0.3536], ["Ga", 0.5, 0.0, 0.3536], ["Ga", 0.6667, 0.3333, 0.3536], ["Ga", 0.8333, 0.6667, 0.3536], ["Ga", 0.8333, 0.1667, 0.3536], ["N", 0.1667, 0.6667, 0.3408], ["N", 0.3333, 1.0, 0.3408], ["N", 0.1667, 0.1667, 0.3408], ["N", 0.3333, 0.5, 0.3408], ["N", 0.5, 0.8333, 0.3408], ["N", 0.5, 0.3333, 0.3408], ["N", 0.6667, 0.6667, 0.3408], ["N", 0.8333, 1.0, 0.3408], ["N", 0.6667, 0.1667, 0.3408], ["N", 0.8333, 0.5, 0.3408], ["N", 0.0, 0.8333, 0.3408], ["N", 1.0, 0.3333, 0.3408], ["H", 0.3333, 1.0, 0.3204], ["H", 0.1667, 0.1667, 0.3204], ["H", 0.3333, 0.5, 0.3204], ["H", 0.5, 0.8333, 0.3204], ["H", 0.6667, 0.6667, 0.3204], ["H", 0.6667, 0.1667, 0.3204], ["H", 0.8333, 0.5, 0.3204], ["H", 0.0, 0.8333, 0.3204], ["H", 1.0, 0.3333, 0.3204], ["Ga", 0.9934, 0.49, 0.9981], ["Ga", 0.1697, 0.8344, 0.0069], ["Ga", 0.9869, 0.9961, 0.9973], ["Ga", 0.1631, 0.3281, 0.9985], ["Ga", 0.3292, 0.6703, 0.9983], ["Ga", 0.3334, 0.1611, 0.9979], ["Ga", 0.5007, 0.4999, 0.9983], ["Ga", 0.6621, 0.829, 0.9991], ["Ga", 0.5279, 0.0095, 0.9981], ["Ga", 0.6663, 0.3359, 0.0078], ["Ga", 0.8408, 0.6676, 0.9984], ["Ga", 0.8152, 0.1547, 0.9978], ["N", 0.1594, 0.6607, 0.0127], ["N", 0.3446, 0.9989, 0.0113], ["N", 0.1646, 0.1605, 0.0113], ["N", 0.3321, 0.5013, 0.0111], ["N", 0.4972, 0.8318, 0.0127], ["N", 0.4958, 0.3316, 0.0127], ["N", 0.6703, 0.6644, 0.0117], ["N", 0.8252, 0.9959, 0.0135], ["N", 0.6679, 0.1732, 0.016], ["N", 0.8353, 0.5012, 0.0133], ["N", 0.0024, 0.837, 0.0127], ["N", 0.9923, 0.3228, 0.0113], ["Ga", 0.1661, 0.6638, 0.0522], ["Ga", 0.3377, 0.0024, 0.0516], ["Ga", 0.1654, 0.1654, 0.0506], ["Ga", 0.333, 0.5002, 0.0507], ["Ga", 0.4999, 0.8331, 0.0514], ["Ga", 0.4973, 0.3335, 0.0523], ["Ga", 0.6671, 0.6669, 0.0509], ["Ga", 0.8323, 0.9996, 0.0516], ["Ga", 0.6673, 0.1657, 0.0538], ["Ga", 0.8359, 0.5024, 0.0525], ["Ga", 0.9983, 0.8346, 0.0521], ["Ga", 0.9983, 0.3305, 0.0507], ["N", 0.0, 0.5, 0.0648], ["N", 0.1667, 0.8333, 0.0648], ["N", 0.0, 0.0, 0.0648], ["N", 0.1667, 0.3333, 0.0648], ["N", 0.3333, 0.6667, 0.0648], ["N", 0.3333, 0.1667, 0.0648], ["N", 0.5, 0.5, 0.0648], ["N", 0.6667, 0.8333, 0.0648], ["N", 0.5, 0.0, 0.0648], ["N", 0.6667, 0.3333, 0.0648], ["N", 0.8333, 0.6667, 0.0648], ["N", 0.8333, 0.1667, 0.0648], ["Ga", 0.0, 0.5, 0.1039], ["Ga", 0.1667, 0.8333, 0.1039], ["Ga", 0.0, 0.0, 0.1039], ["Ga", 0.1667, 0.3333, 0.1039], ["Ga", 0.3333, 0.6667, 0.1039], ["Ga", 0.3333, 0.1667, 0.1039], ["Ga", 0.5, 0.5, 0.1039], ["Ga", 0.6667, 0.8333, 0.1039], ["Ga", 0.5, 0.0, 0.1039], ["Ga", 0.6667, 0.3333, 0.1039], ["Ga", 0.8333, 0.6667, 0.1039], ["Ga", 0.8333, 0.1667, 0.1039], ["N", 0.1667, 0.6667, 0.1168], ["N", 0.3333, 1.0, 0.1168], ["N", 0.1667, 0.1667, 0.1168], ["N", 0.3333, 0.5, 0.1168], ["N", 0.5, 0.8333, 0.1168], ["N", 0.5, 0.3333, 0.1168], ["N", 0.6667, 0.6667, 0.1168], ["N", 0.8333, 1.0, 0.1168], ["N", 0.6667, 0.1667, 0.1168], ["N", 0.8333, 0.5, 0.1168], ["N", 0.0, 0.8333, 0.1168], ["N", 1.0, 0.3333, 0.1168], ["Ga", 0.1667, 0.6667, 0.1559], ["Ga", 0.3333, 1.0, 0.1559], ["Ga", 0.1667, 0.1667, 0.1559], ["Ga", 0.3333, 0.5, 0.1559], ["Ga", 0.5, 0.8333, 0.1559], ["Ga", 0.5, 0.3333, 0.1559], ["Ga", 0.6667, 0.6667, 0.1559], ["Ga", 0.8333, 1.0, 0.1559], ["Ga", 0.6667, 0.1667, 0.1559], ["Ga", 0.8333, 0.5, 0.1559], ["Ga", 0.0, 0.8333, 0.1559], ["Ga", 1.0, 0.3333, 0.1559], ["N", 0.0, 0.5, 0.1687], ["N", 0.1667, 0.8333, 0.1687], ["N", 0.0, 0.0, 0.1687], ["N", 0.1667, 0.3333, 0.1687], ["N", 0.3333, 0.6667, 0.1687], ["N", 0.3333, 0.1667, 0.1687], ["N", 0.5, 0.5, 0.1687], ["N", 0.6667, 0.8333, 0.1687], ["N", 0.5, 0.0, 0.1687], ["N", 0.6667, 0.3333, 0.1687], ["N", 0.8333, 0.6667, 0.1687], ["N", 0.8333, 0.1667, 0.1687], ["Ga", 0.0, 0.5, 0.2079], ["Ga", 0.1667, 0.8333, 0.2079], ["Ga", 0.0, 0.0, 0.2079], ["Ga", 0.1667, 0.3333, 0.2079], ["Ga", 0.3333, 0.6667, 0.2079], ["Ga", 0.3333, 0.1667, 0.2079], ["Ga", 0.5, 0.5, 0.2079], ["Ga", 0.6667, 0.8333, 0.2079], ["Ga", 0.5, 0.0, 0.2079], ["Ga", 0.6667, 0.3333, 0.2079], ["Ga", 0.8333, 0.6667, 0.2079], ["Ga", 0.8333, 0.1667, 0.2079], ["N", 0.1667, 0.6667, 0.2207], ["N", 0.3333, 1.0, 0.2207], ["N", 0.1667, 0.1667, 0.2207], ["N", 0.3333, 0.5, 0.2207], ["N", 0.5, 0.8333, 0.2207], ["N", 0.5, 0.3333, 0.2207], ["N", 0.6667, 0.6667, 0.2207], ["N", 0.8333, 1.0, 0.2207], ["N", 0.6667, 0.1667, 0.2207], ["N", 0.8333, 0.5, 0.2207], ["N", 0.0, 0.8333, 0.2207], ["N", 1.0, 0.3333, 0.2207], ["H", 0.3333, 1.0, 0.2411], ["H", 0.1667, 0.1667, 0.2411], ["H", 0.3333, 0.5, 0.2411], ["H", 0.5, 0.8333, 0.2411], ["H", 0.6667, 0.6667, 0.2411], ["H", 0.6667, 0.1667, 0.2411], ["H", 0.8333, 0.5, 0.2411], ["H", 0.0, 0.8333, 0.2411], ["H", 1.0, 0.3333, 0.2411], ["N", 0.178, 0.6995, 0.8469], ["O", 0.4027, 0.6046, 0.6581], ["Ca", 0.3812, 0.3237, 0.7567], ["O", 0.3882, 0.8999, 0.7084], ["Ca", 0.7027, 0.6793, 0.9427], ["Ca", 0.0662, 0.4969, 0.8724], ["N", 0.6788, 0.0709, 0.9672], ["O", 0.599, 0.5416, 0.9039], ["N", 0.8023, 0.3743, 0.8392], ["O", 0.3981, 0.1087, 0.741], ["Ca", 0.1712, 0.8521, 0.7313], ["Ca", 0.0064, 0.3357, 0.9351], ["N", 0.8522, 0.0284, 0.6457], ["Ca", 0.3688, 0.5374, 0.8241], ["Ca", 0.0609, 0.0561, 0.6676], ["O", 0.4282, 0.9412, 0.903], ["Ca", 0.9041, 0.9874, 0.8858], ["Ti", 0.7709, 0.3875, 0.8026], ["O", 0.1163, 0.2655, 0.6466], ["Ca", 0.0286, 0.7723, 0.8623], ["Ti", 0.2278, 0.7105, 0.8118], ["Ti", 0.1733, 0.994, 0.617], ["Ca", 0.499, 0.5299, 0.6882], ["N", 0.4742, 0.4372, 0.8018], ["N", 0.9866, 0.8713, 0.8151], ["Ca", 0.6709, 0.995, 0.8119], ["O", 0.1354, 0.6215, 0.6665], ["N", 0.6823, 0.8815, 0.5997], ["O", 0.7821, 0.6907, 0.7015], ["Ca", 0.4801, 0.8673, 0.9409], ["Ca", 0.6641, 0.4953, 0.6255], ["Ti", 0.1731, 0.3507, 0.7215], ["O", 0.5996, 0.0527, 0.8518], ["Ca", 0.505, 0.3234, 0.9353], ["N", 0.0094, 0.3231, 0.7054], ["Ti", 0.9758, 0.7512, 0.7875], ["Ti", 0.0881, 0.5245, 0.6994], ["Ca", 0.4104, 0.828, 0.8634], ["Ti", 0.8072, 0.8254, 0.8282], ["Ti", 0.8167, 0.341, 0.6191], ["O", 0.9879, 0.4727, 0.5991], ["Ca", 0.6634, 0.0861, 0.8964], ["N", 0.1524, 0.7657, 0.7812], ["Ca", 0.0274, 0.6687, 0.6178], ["O", 0.9762, 0.4718, 0.9623], ["O", 0.5159, 0.9313, 0.638], ["O", 0.5653, 0.9847, 0.7601], ["O", 0.3457, 0.1508, 0.9619], ["O", 0.8897, 0.3633, 0.7795], ["O", 0.8293, 0.9832, 0.843], ["O", 0.7786, 0.7194, 0.8616], ["O", 0.9597, 0.5971, 0.8954], ["O", 0.4974, 0.5104, 0.601], ["O", 0.1614, 0.327, 0.598], ["Ca", 0.3445, 0.0898, 0.8892], ["Ca", 0.7861, 0.5535, 0.7368], ["Ca", 0.9595, 0.6901, 0.6765], ["O", 0.838, 0.6645, 0.5985], ["Ti", 0.6221, 0.6928, 0.8843], ["O", 0.6302, 0.8067, 0.9628], ["Ca", 0.6219, 0.8099, 0.7551], ["O", 0.4152, 0.839, 0.8132], ["Ca", 0.0945, 0.5365, 0.7606], ["O", 0.9502, 0.8194, 0.7543], ["O", 0.7174, 0.1985, 0.6448], ["O", 0.1671, 0.3279, 0.9619], ["N", 0.0609, 0.9397, 0.7048], ["O", 0.1095, 0.9888, 0.8769], ["Ca", 0.4868, 0.7036, 0.6182], ["O", 0.3373, 0.1529, 0.5991], ["N", 0.5881, 0.5714, 0.751], ["Ca", 0.3329, 0.5165, 0.9422], ["N", 0.4177, 0.2086, 0.8478], ["N", 0.8517, 0.1849, 0.6016], ["O", 0.3226, 0.2564, 0.9109], ["N", 0.6685, 0.7647, 0.8012], ["Ca", 0.4968, 0.1321, 0.6291], ["Ti", 0.4355, 0.2608, 0.8123], ["Ca", 0.0304, 0.6524, 0.9383], ["O", 0.2772, 0.0945, 0.649], ["Ca", 0.3364, 0.3244, 0.6272], ["O", 0.5108, 0.491, 0.9616], ["N", 0.807, 0.5702, 0.7886], ["O", 0.6189, 0.2598, 0.8867], ["Ca", 0.8348, 0.177, 0.7495], ["N", 0.0385, 0.0303, 0.6008], ["Ti", 0.7088, 0.0207, 0.6247], ["Ca", 0.7469, 0.4907, 0.8785], ["O", 0.5062, 0.3727, 0.6608], ["N", 0.5858, 0.2275, 0.8043], ["Ti", 0.5119, 0.0418, 0.7297], ["Ti", 0.6067, 0.2191, 0.8485], ["Ti", 0.0058, 0.1728, 0.6168], ["N", 0.6778, 0.8359, 0.9084], ["Ca", 0.1577, 0.1411, 0.9417], ["N", 0.9398, 0.9874, 0.9609], ["Ca", 0.0133, 0.3096, 0.8114], ["Ca", 0.8466, 0.8425, 0.6203], ["Ti", 0.791, 0.9937, 0.9449], ["O", 0.2928, 0.6521, 0.5993], ["O", 0.8732, 0.6687, 0.9627], ["O", 0.2724, 0.1375, 0.7933], ["Ti", 0.6341, 0.5854, 0.7866], ["O", 0.0341, 0.8555, 0.6422], ["O", 0.1882, 0.8643, 0.5971], ["O", 0.8826, 0.1059, 0.7891], ["O", 0.1843, 0.4653, 0.9062], ["Ca", 0.8107, 0.1655, 0.6808], ["N", 0.6638, 0.3167, 0.6009], ["O", 0.3097, 0.6887, 0.962], ["Ti", 0.8925, 0.8584, 0.7202], ["O", 0.2373, 0.5428, 0.7221], ["N", 0.8716, 0.1215, 0.917], ["O", 0.3203, 0.3269, 0.7095], ["Ca", 0.3856, 0.1898, 0.6884], ["O", 0.8552, 0.4966, 0.6431], ["O", 0.6715, 0.1695, 0.7144], ["N", 0.0101, 0.6033, 0.7196], ["O", 0.1962, 0.5369, 0.8], ["O", 0.1741, 0.3274, 0.843], ["O", 0.1417, 0.2839, 0.7554], ["Ca", 0.3733, 0.7863, 0.6696], ["Ca", 0.1496, 0.1028, 0.8376], ["Ca", 0.0328, 0.0543, 0.773], ["O", 0.8183, 0.9691, 0.731], ["Ca", 0.1732, 0.4912, 0.6305], ["O", 0.4574, 0.6396, 0.8658], ["Ca", 0.3888, 0.001, 0.7856], ["Ca", 0.3082, 0.3933, 0.8812]]}, "definitions": "The barrier for holes is the channel's valence edge less the insulator's, and that for electrons is the insulator's conduction edge less the channel's. By our own rule, the glass's valence edge passes over one filled level for every 20 anions, which in oxides usually puts it 0.2 to 0.7 eV under the highest, and with nitrogen can put it further. Its conduction edge passes over up to as many empty levels that are spread over fewer than ten atoms.", "run_times": ["r²SCAN and HSE06 on the channel's crystal (4 atoms): 11 s on 16 vCPUs (Intel Xeon).", "melt, quench and vibrations of the glass with PET-MAD, 6 runs (113 atoms): 1,078 to 2,360 s each on 4 vCPUs (AMD EPYC, Intel Xeon).", "r²SCAN relaxation of the glass in the DFT code, 6 runs (113 atoms): 235 to 1,041 s each on 16 vCPUs (Intel Xeon).", "levels of the glass in the DFT code, once with HSE06 and twice with dielectric-dependent PBE0, 6 runs (113 atoms): 518 to 811 s each on 16 vCPUs (Intel Xeon).", "melt and quench of the insulator on the channel with PET-MAD, 10 runs (297 atoms): 573 to 1,589 s each on 16 vCPUs (AMD EPYC, Intel Xeon).", "r²SCAN relaxation of the stack in the DFT code, 10 runs (387 atoms): 512 to 1,452 s each on 16 vCPUs (Intel Xeon)."]}